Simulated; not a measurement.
{"formula": "FeTe", "space_group": "Aem2", "property": "relaxed structure and ground state", "method": {"name": "HSEsol", "program": "dft", "in_general": "The crystal is relaxed with density functional theory in a plane-wave PAW code, using HSEsol, a hybrid of PBEsol with a quarter of exact exchange at short range, with spin. DFT starts from a learned potential's guess (PET-MAD or PET-OMat) where that lies near the starting structure, and from the starting structure too where the guess goes far. A few collinear magnetic orders are tried wherever a moment survives, and the relaxation keeps the starting symmetry unless such an order lowers it. All this is at 0 K, for perfectly ordered crystals, without zero-point energy, spin–orbit coupling, a Hubbard U or long-range dispersion forces. Here r²SCAN relaxes each crystal first and searches its magnetic orders. HSEsol then relaxes it again on a coarser k-mesh, and its energy is corrected to the usual mesh by the change that r²SCAN shows between the two. In HSE06, where we tested it, that leaves an error of about 2 meV per atom in an insulator, and up to 20 in a metal. Where both functionals give a crystal no moments and a gap of over 0.15 eV, and r²SCAN shows that the coarser mesh displaces its structure, that is corrected in the same way.", "caveats": ["Spin–orbit coupling, which is left out, may narrow this gap. In our tests on 257 tellurides, pooled over methods from PBE and r²SCAN to hybrids and G₀W₀, it took 0.2 eV off the gap in the median, and up to 0.6.", "HSEsol keeps HSE06's screening length, which HSE06's authors chose partly by its agreement with 13 solids' measured band gaps, and this crystal may have been among them.", "Real crystals have extra Fe between the layers, as in Fe₁.₀₅Te. It is left out here."]}, "caution": "Some of these results are doubtful; see the notes after them.", "values": {"volume_Å3_per_atom": 26.35, "density_g_per_cm3": 5.78, "formation_energy_eV_per_atom": -0.254, "band_gap_eV": 1.57, "least_direct_gap_eV": 1.59, "magnetic_order": "antiferromagnetic", "net_spin_moment_μB_per_formula_unit": 0.0, "largest_atomic_spin_moment_μB": 3.33}, "structure": {"cell": {"a": 6.307, "b": 6.005, "c": 5.566}, "sites": [["Fe", "4a", 0, 0, 0], ["Te", "4c", 0.264, 0.25, 0.2422]], "relaxed_in": "HSEsol", "starting_structure": "a calculated one from the Materials Project", "before_relaxation": {"space_group": "P4/nmm", "origin_choice": 2, "cell": {"a": 3.656, "c": 6.515}, "sites": [["Fe", "2a", 0.75, 0.25, 0], ["Te", "2c", 0.25, 0.25, 0.2797]]}}, "notes_on_the_results": {"notes": ["Relaxed FeTe: space group Aem2, which is within 0.1 Å of space group Cmme, 4 atoms in the primitive cell, 26.35 Å³ per atom, 5.78 g/cm³", "The crystal began in space group P4/nmm with 4 atoms in the primitive cell, and lost some of that symmetry.", "Neighbours: Fe has 4 Te (2 at 2.62 and 2 at 2.66 Å) and 4 Fe (2 at 2.78 and 2 at 3.00 Å) [FeTe₄ tetrahedron, angles 102 to 118°]. Te has 4 Fe (2 at 2.62 and 2 at 2.66 Å).", "The strongest bonds, judged by their lengths, form layers, and the shortest contact between those is Te–Te at 4.07 Å.", "Formation energy: −0.254 eV per atom, from ferromagnetic bcc Fe (space group Im-3m) and trigonal Te (space group P3_121).", "Magnetism: antiferromagnetic, with no net moment. Spins are parallel out to 2.78 Å, and opposed in all of the Fe–Fe pairs at 3.00 Å and in all at 4.09 Å. The spins form alternating (120) layers, 2.7 Å apart. The moments within atomic spheres, whose radii are about 0.4 of each atom's shortest bond and so grow with it, are Fe ±3.33 μB. r²SCAN searched the magnetic orders from 22 collinear starts, and its best with opposed spins was then relaxed in HSEsol, as were parallel spins. In HSEsol it lies 341 meV per Fe below them, give or take 40 on these k-meshes. Only one of the two has a gap, so they may differ in the state of their orbitals and not just in the coupling of their spins. So that difference isn't given as the energy between orders. In r²SCAN itself, the best order with opposed spins lies 181 meV per Fe below parallel spins. The parallel state has little or no gap there.", "r²SCAN had relaxed the crystal to 26.70 Å³ per atom.", "In our tests HSE06 gave gaps of over 1 eV to several magnetic chalcogenides of V to Ni that may really be metals. So this one's gap may be false too, and its energy and structure are less sure than usual.", "Band gap (HSEsol): 1.57 eV, indirect. The least direct gap is 1.59 eV. That is in the zone of the magnetic cell, which is twice as large as the crystal's primitive cell and folds its bands. Spin–orbit coupling, which is left out, may narrow this gap. In our tests on 257 tellurides, pooled over methods from PBE and r²SCAN to hybrids and G₀W₀, it took 0.2 eV off the gap in the median, and up to 0.6. On this structure r²SCAN's gap is 0.54 eV, and its least direct gap is 0.56 eV."], "on_the_method": {"caveats": ["In our tests HSE06 gave gaps of over 1 eV to several magnetic chalcogenides of V to Ni that may really be metals. So this one's gap may be false too, and its energy and structure are less sure than usual.", "Its layers, chains or molecules are all but unbound in this functional, so its volume probably depends on where the relaxation stopped."]}}, "run_times": {"this_calculation": ["r²SCAN single point, 30 runs: from 4 s (4 atoms, 128 k-points, spin-polarised) to 22 s (8 atoms, 200 k-points, spin-polarised) on 4 vCPUs, summing to 6.4 min.", "r²SCAN single point, 2 runs (spin-polarised, light settings): 12 s (8 atoms, 250 k-points) and 20 s (16 atoms, 96 k-points) on 16 vCPUs.", "r²SCAN relaxation, 3 runs (4 atoms): from 12 s (392 k-points, 6 steps) to 26 s (432 k-points, spin-polarised, 9 steps) on 4 vCPUs (Intel Xeon), summing to 51 s.", "r²SCAN relaxation, 14 runs (spin-polarised): from 6 s (8 atoms, 200 k-points, 2 steps) to 78 s (16 atoms, 108 k-points, 11 steps) on 16 vCPUs, summing to 5.6 min.", "r²SCAN single point, 3 runs (spin-polarised, light settings): from 17 s (4 atoms, 288 k-points) to 46 s (8 atoms, 200 k-points) on 4 vCPUs (Intel Xeon), summing to 81 s.", "HSEsol single point, 4 runs (spin-polarised): from 68 s (4 atoms, 128 k-points) to 3.2 min (8 atoms, 64 k-points) on 16 vCPUs, summing to 9.1 min.", "PBEsol+U single point, 7 runs (spin-polarised): from 3 s to 11 s (both of those: 8 atoms, 16 k-points) on 4 vCPUs (AMD EPYC), summing to 51 s.", "PBEsol+U search for the lowest filling of the orbitals, 2 runs (spin-polarised, light settings): 25 s (4 atoms, 32 k-points) and 31 s (8 atoms, 16 k-points) on 4 vCPUs (AMD EPYC).", "PBEsol+U single point (4 atoms, 32 k-points, spin-polarised): 3 s on 4 vCPUs (AMD EPYC).", "HSEsol relaxation, 2 runs (spin-polarised): 6.0 min (4 atoms, 128 k-points, 13 steps) and 36 min (8 atoms, 64 k-points, 7 steps) on 16 vCPUs (AMD EPYC).", "r²SCAN single point with band energies (8 atoms, 200 k-points, bands at 116 k-points, spin-polarised): 18 s on 16 vCPUs (AMD EPYC).", "r²SCAN single point with band energies (8 atoms, 200 k-points, bands at 16 k-points, spin-polarised): 20 s on 4 vCPUs (AMD EPYC).", "HSEsol single point with band energies (8 atoms, 32 k-points, bands at 2 k-points, spin-polarised): 5.0 min on 16 vCPUs (AMD EPYC).", "Together these used 17 vCPU-hours."]}}